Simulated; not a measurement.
{"formula": "CaIr2Al4", "space_group": "Pnma", "property": "relaxed structure and formation energy", "method": {"name": "r²SCAN", "program": "dft", "known_error": "On alloys and other crystals with few anions or none in our tests, it missed measured formation enthalpies by 0.05 eV per atom and volumes by 1.5% on average. Its competing phases and elements may have used any of our builds. Put on one zero, their energies agreed within 0.13 meV per atom in nine of ten, but about one magnetic run in fifty ended in another state."}, "notes": ["The values with spin–orbit coupling rest on a further run, with no atom moved. All the others leave it out.", "The hull is built from a list of measured and predicted phases of these elements, in the same method. Most of those were relaxed by a learned potential and then loosely by DFT, which in a few left the potential's cell as it was.", "In our tests the cohesive energies of 22 transition metals missed by 0.4 eV per atom on average, and a compound carries its elements' errors in proportion.", "The states at the Fermi level are averaged over about 0.1 eV.", "A label such as Ir1 counts that element's sites, in the structure's order.", "The formation energy is relative to fcc Ca, fcc Ir and fcc Al.", "Our list of phases has no other structure of this formula, so none was compared."], "values": {"formation_energy_eV_per_atom": -0.733, "energy_above_hull_meV_per_atom": 127, "cohesive_energy_eV_per_atom": 5.12, "band_gap_eV": 0.0, "states_at_fermi_level_per_eV_per_atom": 0.47, "unenhanced_sommerfeld_coefficient_mJ_per_K2_per_mol_of_atoms": 1.11, "density_g_per_cm3": 7.29, "volume_Å3_per_atom": 17.32, "magnetic_order": "none", "formation_energy_with_spin_orbit_eV_per_atom": -0.723, "band_gap_with_spin_orbit_eV": 0.0, "states_at_fermi_level_with_spin_orbit_per_eV_per_atom": 0.48, "dimensions_of_bonding": 3, "is_polar": false, "nearest_neighbours_Å": {"Ir–Al": 2.49, "Ca–Al": 3.0}, "neighbours": {"Ca": "10 Al at 3.00 to 3.30 Å and 5 Ir (2 at 3.14, 2 at 3.27 and 1 at 3.36 Å)", "Ir1": "7 Al at 2.49 to 2.64 Å and 3 Ca (2 at 3.27 and 1 at 3.36 Å)", "Ir2": "7 Al at 2.50 to 2.72 Å and 2 Ca at 3.14 Å", "Al1": "4 Ir (1 at 2.50, 1 at 2.51 and 2 at 2.72 Å), 5 Al (1 at 2.86, 2 at 3.05 and 2 at 3.13 Å) and 1 Ca at 3.30 Å", "Al2": "3 Ir (1 at 2.49 and 2 at 2.50 Å), 4 Al (1 at 2.71, 2 at 2.95 and 1 at 3.06 Å) and 3 Ca (1 at 3.00 and 2 at 3.01 Å)", "Al3": "4 Ir (3 at 2.59 and 1 at 2.64 Å), 5 Al (1 at 2.71, 2 at 2.95 and 2 at 3.05 Å) and 3 Ca (2 at 3.09 and 1 at 3.20 Å)", "Al4": "3 Ir (2 at 2.52 and 1 at 2.56 Å), 4 Al (1 at 2.86, 2 at 2.98 and 1 at 3.06 Å) and 3 Ca (1 at 3.01 and 2 at 3.10 Å)"}, "lowest_mixture_of_other_formulas": [{"formula": "Ca6Ir7Al16", "space_group": "Fm-3m", "share_of_atoms": 0.46, "formation_energy_eV_per_atom": -0.821, "structure_is_by_analogy": true}, {"formula": "Ca2Ir3Al9", "space_group": "Cmcm", "share_of_atoms": 0.333, "formation_energy_eV_per_atom": -0.805}, {"formula": "IrAl", "space_group": "Pm-3m", "share_of_atoms": 0.206, "formation_energy_eV_per_atom": -1.037, "structure_is_from": "the Materials Project"}], "energy_above_that_mixture_meV_per_atom": 127}, "structure": {"cell": {"a": 17.039, "b": 4.272, "c": 6.661}, "sites": [["Ca", "4c", 0.143, 0.25, 0.0328], ["Ir", "4c", 0.2119, 0.25, 0.5601], ["Ir", "4c", 0.4632, 0.25, 0.7476], ["Al", "4c", 0.0671, 0.25, 0.4879], ["Al", "4c", 0.2964, 0.25, 0.2551], ["Al", "4c", 0.3169, 0.25, 0.8517], ["Al", "4c", 0.4708, 0.25, 0.3635]], "relaxed_in": "r²SCAN", "before_relaxation": {"source": "a calculated one from the Alexandria database", "space_group": "Pnma", "cell": {"a": 17.087, "b": 4.289, "c": 6.708}, "sites": [["Ca", "4c", 0.1429, 0.25, 0.0335], ["Ir", "4c", 0.2131, 0.25, 0.5557], ["Ir", "4c", 0.4627, 0.25, 0.7486], ["Al", "4c", 0.0675, 0.25, 0.4884], ["Al", "4c", 0.3, 0.25, 0.2523], ["Al", "4c", 0.316, 0.25, 0.8483], ["Al", "4c", 0.469, 0.25, 0.3608]]}}, "notes_on_the_results": {"notes": ["DFT reaches this structure both by itself and after a learned potential has taken the relaxation's first steps. No distortion of lower symmetry was looked for, except any that an order of spins or orbitals brings, so the crystal may be unstable against one.", "No lower state came from starting with parallel or opposed spins."]}, "run_times": {"relaxation_and_ground_state": ["The learned potential PET-MAD, first guess at the structure, which DFT may not use (28 atoms): 15 s on 4 vCPUs (Intel Xeon).", "r²SCAN single point, 3 runs (28 atoms): from 35 s (64 k-points, light settings) to 71 s (24 k-points, spin-polarised) on 4 vCPUs (Intel Xeon), summing to 2.8 min.", "r²SCAN single point, 10 runs: from 10 s (28 atoms, 70 k-points, light settings) to 45 s (28 atoms, 70 k-points, spin-polarised, light settings) on 16 vCPUs (Intel Xeon), summing to 4.6 min.", "r²SCAN relaxation, 3 runs (28 atoms): from 20 s (30 k-points, 5 steps) to 48 s (100 k-points, 6 steps) on 16 vCPUs (Intel Xeon), summing to 1.8 min.", "r²SCAN single point with band energies (28 atoms, 100 k-points, bands at 112 k-points): 37 s on 16 vCPUs (Intel Xeon).", "r²SCAN single point with density of states (28 atoms, 64 k-points, 512-point k-mesh for the density of states): 25 s on 16 vCPUs (Intel Xeon).", "r²SCAN+SOC single point with density of states (28 atoms, 64 k-points, 512-point k-mesh for the density of states): 1.9 min on 16 vCPUs (Intel Xeon).", "Together these used 2.7 vCPU-hours."]}}